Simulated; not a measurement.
{"formula": "Nb4Ni2In5", "space_group": "P2/m", "property": "orbital make-up of the electronic states", "method": {"name": "r²SCAN, with Löwdin's projections of the states", "program": "our DFT code", "known_error": "In our tests on 61 crystals, our DFT code and VASP agreed within 0.05 eV on a centre and 1 point on a share nine times in ten, but another choice of orbitals often changes a share by 10 to 60% of itself, and typically moves a centre by 0.1 eV, or by 0.3 for an early metal's d and 0.7 for a metal's p."}, "notes": ["Our DFT code projects the states on free atoms' orbitals, made orthogonal by Löwdin's method, and our own script averages over energy, so counts and shares are approximate.", "A shell's centre is the mean energy of the middle 80% of its filled states, over all its element's atoms, and its marks are the means around their 10% and 90% points. Its count includes its share of the bonds, so a formally empty shell has one too.", "Energies are from the Fermi level, and states are counted down to −12 eV, or −17 for Nb 4d, In 5s and In 5p. A shell may have gaps between its marks, so its centre is a mean and needn't be a level. Weight in a distant band can pull a mark far out, and the centre too.", "Densities of states are of both spins, and are converged to about 5%, except beside narrow peaks and in dips. Those at the Fermi level are averaged over about 0.1 eV, so beside a steep edge they take in its tail.", "The rest of the states lies in shells that aren't named, such as most elements' outer s, or in no orbital, as between the atoms. Most metals' empty p shells aren't projected on, so their neighbours' counts and shares take in part of that weight.", "These states are calculated without spin–orbit coupling, which would split In 5p."], "values": {"filled_shells": {"Nb 4d": {"electrons_per_atom": 4.4, "centre_eV": -2.37, "lower_mark_eV": -5.1, "upper_mark_eV": -0.5}, "Ni 3d": {"electrons_per_atom": 8.8, "centre_eV": -2.45, "lower_mark_eV": -3.7, "upper_mark_eV": -0.9}, "In 5s": {"electrons_per_atom": 1.0, "centre_eV": -6.49, "lower_mark_eV": -9.2, "upper_mark_eV": -2.7}, "In 5p": {"electrons_per_atom": 2.2, "centre_eV": -3.56, "lower_mark_eV": -7.6, "upper_mark_eV": -1.1}}, "states_at_the_fermi_level_per_eV_per_atom": 0.47, "mean_states_per_eV_per_atom_in_ranges_from_the_fermi_level": {"−1.5 to 0 eV": 0.68, "−0.3 to 0 eV": 0.51, "0 to 0.3 eV": 0.52, "0 to 1.5 eV": 0.89}, "shares_at_the_fermi_level_percent": {"Nb 4d": 61, "Ni 3d": 17, "In 5p": 15, "In 5s": 3, "the rest": 5}, "states_at_the_fermi_level_per_eV_per_atom_of_its_element": {"Nb 4d": 0.79, "Ni 3d": 0.44, "In 5s": 0.03, "In 5p": 0.15}}, "structure": {"cell": {"a": 7.322, "b": 3.032, "c": 9.078, "beta": 94.34}, "sites": [["Nb", "2m", 0.2806, 0, 0.5588], ["Nb", "2m", 0.3166, 0, 0.1439], ["Ni", "2n", 0.436, 0.5, 0.3697], ["In", "1b", 0, 0.5, 0], ["In", "2n", 0.047, 0.5, 0.3288], ["In", "2n", 0.3376, 0.5, 0.8521]], "relaxed_in": "r²SCAN", "starting_structure": "a calculated one from the Alexandria database"}, "ground_state": {"method": "r²SCAN", "program": "our DFT code", "energy_above_hull_meV_per_atom": 101, "magnetic_order": "none"}, "notes_on_the_results": {"notes": ["Within 1.5 eV of the Fermi level the density of states, per eV and atom and averaged over about 0.1 eV, is highest (1.17) at +1.15 eV. Within 1.5 eV of the Fermi level it is lowest (0.47) at the Fermi level."]}, "run_times": {"this_property": ["Our DFT code, r²SCAN single point with density of states (11 atoms, 240 k-points, 1,584-point k-mesh for the density of states): 59 s on 16 vCPUs (Intel Xeon)."]}}